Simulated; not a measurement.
{"conductor": "Mo (bcc)", "grain_boundary": "asymmetric 61.9° boundary (1 -5 5)/(-7 -1 1) (Σ17)", "guest": "C", "series": ["C at the asymmetric 61.9° boundary (1 -5 5)/(-7 -1 1) (Σ17) of Mo (bcc)", "5.64 guests per nm² at the asymmetric 61.9° boundary (1 -5 5)/(-7 -1 1) (Σ17) of Mo (bcc)"], "method_of_the_energies": "Plane-wave PAW DFT in our DFT code, at 0 K, without vibrations or spin–orbit coupling. The periodic cell has 290 atoms, and two boundaries about 16 Å apart, which an inversion makes alike. r²SCAN relaxed its atoms (to 0.015 eV/Å, on a coarser mesh, and without the program's test for saddles) and its third vector. The energies are single points on a mesh of 14 k-points in the whole zone, in a single layer along the normal, with a Gaussian smearing of 0.15 eV extrapolated to none, and with the search for lower electronic states on. Those in PBEsol and RPBE are on r²SCAN's structures, scaled evenly to each method's own bulk volume. The plane waves fade out smoothly around 540 eV in r²SCAN, 510 eV in PBEsol and 510 eV in RPBE. The segregation energy is the mean cost of moving a guest to the boundary from the perfect crystal, so a negative one favours the boundary. In the perfect crystal the guest has the lowest of 2 forms that r²SCAN relaxed, in holes that a learned potential proposed or in an atom's place. That cell is fixed, and has 144 sites and 64 k-points. Any of the host's atoms that are gained or lost count at the bulk's energy. The clean boundary has the same cutoffs and k-points.", "method_of_the_resistance": "Landauer transmission at zero bias between two semi-infinite perfect crystals, from plane-wave PAW DFT in our DFT code, in r²SCAN, PBEsol and LAK (the meta-GGA of Lebeda, Aschebrock and Kümmel), all on one structure. The junction's potential comes from a slab of 418 atoms, with about 15 Å or more of each crystal, k-points that span 38 Å or more, a Gaussian smearing of 0.1 eV and no search for lower electronic states. Each crystal's potential comes from a bulk run of its own. The plane waves fade out smoothly around 540 eV in r²SCAN, 510 eV in PBEsol and 570 eV in LAK. The conductance per area, G, is averaged over the electrons' energies at 300 K, with the atoms at rest, and is summed over 38 inequivalent k-points in r²SCAN, on a fixed mesh of 12×6. With G₁ and G₂ the perfect crystals' ballistic conductances, the specific resistance is 1/G − (1/G₁ + 1/G₂)/2, a formula that takes the arriving electrons' directions to be randomised. 1 fΩ m² is 10⁻¹⁵ Ω m². The junction is one boundary of the periodic cell, cut midway to the next on each side, and not relaxed again. The program's second, refined self-consistent run was left out.", "structure_found_by": "The clean boundary is the lowest that r²SCAN relaxed after a search on learned potentials. Each of its repeats was given 8 guests. 2 independent searches, and one more from their best, made 5,171 trials on the learned NEP89 and PET-MAD-XS, many with annealing, that varied the guests' places and the host's atoms. The learned PET-MAD ranked the best, and another learned potential annealed the lowest again. r²SCAN relaxed 9 candidates, and this is the lowest that ended soundly, as the relaxation's mesh ranked them. No larger repeat was tried, and the search kept the boundary to a layer about 10 Å thick. The host could rebuild, so the added resistance includes any change of the host's own form, and the segregation energy any gain that the clean boundary's search had missed.", "tests": "For three lone O and C atoms at such boundaries in Ru and Cu, finer meshes at the boundary changed the segregation energy by at most 0.025 eV (2.5%). A finer sum over k-points, with 15 Å of each crystal in place of 11, changed the added resistance by at most 3% of itself. Thicker grains weren't tested with a guest. Without one, grains about 1.7 times as thick changed the resistance by 7% in MoSi2, by 4% in Cu and by under 2% in seven other conductors. On 15 ordered grain boundaries in 11 conductors, 25 Å of each crystal in the slab changed the resistance by at most 0.5%. As a second code, SIESTA with TBtrans repeated 21 of our smaller general boundaries and faults in PBEsol, on the same structures and by the same formula. Of those, 9 had guests, and all were drawn at random. Our DFT code's whole resistance differed from SIESTA's by a median 0.9%, and by at most 19%.", "lab_check": "We found no usable measurement of what a known amount of an impurity adds to a boundary's resistance. On elemental metals' clean boundaries this method missed its lab check, as in earlier studies, since real polycrystals resisted up to several times as much. These energies haven't been compared with measurements.", "geometry": {"chosen": "At random, from the boundaries with unlike planes on the two sides that fit a small periodic cell, are turned by over 15° and lie over 10° from a symmetric one, leaving out those near Σ3 to Σ11. It stands for a general boundary, but isn't a draw from a real film's.", "lower grain": {"plane": "(1 -5 5)", "along_x": "[0 -1 -1]"}, "upper grain": {"plane": "(-7 -1 1)", "along_x": "[0 -1 -1]"}, "disorientation_deg": 61.9, "that_smallest_equivalent_rotation's_axis_from_the_boundary's_normal_deg": 37, "sigma": 17, "largest_strain_of_either_grain_in_the_plane_percent": 0.0, "r²SCAN_lattice_constants_A": [3.151, 3.151, 3.151]}, "doubts": ["Some of these results are doubtful; see the notes after them."], "guests_per_nm2": 5.64, "segregation_energy_eV": {"r²SCAN": -2.07, "PBEsol": -2.11, "RPBE": -1.88}, "resistance": {"r²SCAN": {"specific_resistance_fOhm_m2": 1.3, "conductance_per_fOhm_m2": 0.4687, "perfect_crystal's_ballistic_conductance_per_fOhm_m2": {"lower grain": 1.17, "upper grain": 1.24}, "percent_of_channels_reflected": {"lower grain": 59.9, "upper grain": 62.1}, "percent_that_must_reflect_for_want_of_a_channel_at_the_same_wavevector_of_this_cell": {"lower grain": 4.0, "upper grain": 9.0}, "change_in_the_resistance_on_every_other_k_point_percent": -0.4}, "PBEsol": {"specific_resistance_fOhm_m2": 1.24, "conductance_per_fOhm_m2": 0.4904, "perfect_crystal's_ballistic_conductance_per_fOhm_m2": {"lower grain": 1.21, "upper grain": 1.28}, "percent_of_channels_reflected": {"lower grain": 59.6, "upper grain": 61.6}, "percent_that_must_reflect_for_want_of_a_channel_at_the_same_wavevector_of_this_cell": {"lower grain": 4.0, "upper grain": 9.0}, "change_in_the_resistance_on_every_other_k_point_percent": -0.2}, "LAK": {"specific_resistance_fOhm_m2": 1.38, "conductance_per_fOhm_m2": 0.4463, "perfect_crystal's_ballistic_conductance_per_fOhm_m2": {"lower grain": 1.13, "upper grain": 1.2}, "percent_of_channels_reflected": {"lower grain": 60.5, "upper grain": 62.8}, "percent_that_must_reflect_for_want_of_a_channel_at_the_same_wavevector_of_this_cell": {"lower grain": 4.0, "upper grain": 10.0}, "change_in_the_resistance_on_every_other_k_point_percent": -0.3}}, "its_range_across_methods_as_percent_of_their_mean": 11.2, "resistivity_that_one_such_boundary_across_a_line_every_10_nm_would_add_uOhm_cm": {"r²SCAN": 13.0, "PBEsol": 12.4, "LAK": 13.8}, "the_clean_boundary": {"r²SCAN_energy_J_m2": 1.98, "specific_resistance_fOhm_m2": {"r²SCAN": 0.952, "PBEsol": 0.899, "LAK": 1.02}}, "added_resistance": {"fOhm_m2": {"r²SCAN": 0.35, "PBEsol": 0.336, "LAK": 0.357}, "as_percent_of_the_clean": {"r²SCAN": 36.7, "PBEsol": 37.4, "LAK": 34.8}, "agreement": "Every method has the resistance rise.", "fOhm_m2_on_every_other_k_point": {"r²SCAN": 0.343, "PBEsol": 0.336, "LAK": 0.338}}, "the_boundary": {"about": "In r²SCAN, against the perfect crystal with as many atoms. An atom is disturbed if its dozen or so nearest neighbours lie, as a root mean square, over 0.27 Å from their places on either side. Those counts, the distances and the holes are of the host's atoms alone. A guest's neighbours reach to 1.25 times its shortest bond to another element, allowing for the atoms' sizes.", "guests": [{"height_over_the_boundary's_plane_A": 0.4, "neighbours_A": [["Mo", 2.12], ["Mo", 2.16], ["Mo", 2.21], ["Mo", 2.22], ["Mo", 2.23], ["Mo", 2.25]], "Voronoi_volume_A3": 11.1, "Bader_charge_e": -1.51}, {"height_over_the_boundary's_plane_A": 0.4, "neighbours_A": [["Mo", 2.12], ["Mo", 2.16], ["Mo", 2.21], ["Mo", 2.22], ["Mo", 2.23], ["Mo", 2.25]], "Voronoi_volume_A3": 11.1, "Bader_charge_e": -1.51}, {"height_over_the_boundary's_plane_A": 0.7, "neighbours_A": [["Mo", 2.27], ["Mo", 2.27], ["Mo", 2.28], ["Mo", 2.28], ["Mo", 2.28], ["Mo", 2.34], ["Mo", 2.34], ["Mo", 2.46]], "Voronoi_volume_A3": 10.5, "Bader_charge_e": -1.49}, {"height_over_the_boundary's_plane_A": 0.7, "neighbours_A": [["Mo", 2.27], ["Mo", 2.27], ["Mo", 2.28], ["Mo", 2.28], ["Mo", 2.28], ["Mo", 2.34], ["Mo", 2.34], ["Mo", 2.46]], "Voronoi_volume_A3": 10.5, "Bader_charge_e": -1.49}, {"height_over_the_boundary's_plane_A": 0.1, "neighbours_A": [["Mo", 2.02], ["Mo", 2.04], ["Mo", 2.15], ["Mo", 2.19], ["Mo", 2.24], ["Mo", 2.25]], "Voronoi_volume_A3": 9.9, "Bader_charge_e": -1.55}, {"height_over_the_boundary's_plane_A": 0.5, "neighbours_A": [["Mo", 2.18], ["Mo", 2.19], ["Mo", 2.2], ["Mo", 2.22], ["Mo", 2.29], ["Mo", 2.29], ["Mo", 2.36]], "Voronoi_volume_A3": 10.4, "Bader_charge_e": -1.5}, {"height_over_the_boundary's_plane_A": 0.5, "neighbours_A": [["Mo", 2.18], ["Mo", 2.19], ["Mo", 2.2], ["Mo", 2.22], ["Mo", 2.29], ["Mo", 2.29], ["Mo", 2.36]], "Voronoi_volume_A3": 10.4, "Bader_charge_e": -1.5}, {"height_over_the_boundary's_plane_A": 0.1, "neighbours_A": [["Mo", 2.02], ["Mo", 2.04], ["Mo", 2.15], ["Mo", 2.19], ["Mo", 2.24], ["Mo", 2.25]], "Voronoi_volume_A3": 9.9, "Bader_charge_e": -1.55}], "the_guest_in_the_bulk": {"sort": "an added atom", "neighbours_A": [["Mo", 1.95], ["Mo", 1.95], ["Mo", 2.18], ["Mo", 2.18], ["Mo", 2.18], ["Mo", 2.18]], "Voronoi_volume_A3": 9.2, "Bader_charge_e": -1.56}, "with_the_guests": {"repeat's_area_A2": 141.8, "excess_volume_A3_per_A2": 0.42, "disturbed_atoms_per_nm2": 33.9, "thickness_of_their_layer_A": 5.4, "change_in_pairs_within_3.8_A_per_nm2": {"Mo–Mo": -12.7}, "shortest_distances_A": {"Mo–Mo": {"here": 2.48, "in_the_bulk": 2.73}}, "roomiest_hole's_distance_to_its_atoms_A": {"here": 2.28, "in_the_bulk": 1.76}}, "clean": {"repeat's_area_A2": 141.8, "excess_volume_A3_per_A2": 0.24, "disturbed_atoms_per_nm2": 29.6, "thickness_of_their_layer_A": 5.2, "change_in_pairs_within_3.8_A_per_nm2": {"Mo–Mo": -5.6}, "shortest_distances_A": {"Mo–Mo": {"here": 2.39, "in_the_bulk": 2.73}}, "roomiest_hole's_distance_to_its_atoms_A": {"here": 2.19, "in_the_bulk": 1.76}}}, "structure": {"repeat_in_the_plane_A": [[8.9117, 0.0, 0.0], [2.2279, 15.9106, 0.0]], "lower_crystal": {"fills_the_heights_below_A": -0.11, "vectors_A": [[-4.4558, 0.0, 0.0], [-2.2279, -15.9106, 0.0], [2.2279, 1.5599, 0.2206]], "atoms_A": [["Mo", 7.798, 7.955, 0.0]]}, "atoms_between_A": [["Mo", 7.798, 7.955, 0.0], ["Mo", 3.342, 7.955, 0.0], ["Mo", 5.566, 9.501, 0.179], ["Mo", 10.022, 9.501, 0.179], ["Mo", 3.337, 11.05, 0.38], ["Mo", 7.793, 11.05, 0.38], ["Mo", 5.568, 12.611, 0.606], ["Mo", 10.024, 12.611, 0.606], ["Mo", 7.802, 14.178, 0.833], ["Mo", 3.347, 14.178, 0.833], ["Mo", 10.038, 15.76, 1.074], ["Mo", 5.582, 15.76, 1.074], ["Mo", 1.126, 1.431, 1.326], ["Mo", 5.582, 1.431, 1.326], ["Mo", 7.803, 3.0, 1.585], ["Mo", 3.347, 3.0, 1.585], ["Mo", 5.565, 4.555, 1.843], ["Mo", 1.109, 4.555, 1.843], ["Mo", 7.787, 6.091, 2.087], ["Mo", 3.331, 6.091, 2.087], ["Mo", 5.55, 7.63, 2.273], ["Mo", 1.094, 7.63, 2.273], ["Mo", 7.775, 9.178, 2.423], ["Mo", 3.319, 9.178, 2.423], ["Mo", 5.549, 10.731, 2.597], ["Mo", 10.005, 10.731, 2.597], ["Mo", 3.34, 12.295, 2.794], ["Mo", 7.796, 12.295, 2.794], ["Mo", 10.048, 13.865, 2.99], ["Mo", 5.592, 13.865, 2.99], ["Mo", 3.386, 15.451, 3.225], ["Mo", 7.842, 15.451, 3.225], ["Mo", 7.841, 1.131, 3.476], ["Mo", 3.385, 1.131, 3.476], ["Mo", 5.586, 2.707, 3.771], ["Mo", 1.13, 2.707, 3.771], ["Mo", 3.328, 4.263, 4.082], ["Mo", 7.784, 4.263, 4.082], ["Mo", 5.536, 5.787, 4.398], ["Mo", 1.08, 5.787, 4.398], ["Mo", 7.753, 7.318, 4.545], ["Mo", 3.297, 7.318, 4.545], ["Mo", 9.974, 8.873, 4.678], ["Mo", 5.518, 8.873, 4.678], ["Mo", 3.298, 10.449, 4.803], ["Mo", 7.754, 10.449, 4.803], ["Mo", 5.554, 11.988, 4.966], ["Mo", 10.01, 11.988, 4.966], ["Mo", 3.392, 13.553, 5.168], ["Mo", 7.847, 13.553, 5.168], ["Mo", 5.664, 15.115, 5.34], ["Mo", 10.12, 15.115, 5.34], ["Mo", 5.676, 0.79, 5.587], ["Mo", 1.22, 0.79, 5.587], ["Mo", 3.376, 2.37, 5.95], ["Mo", 7.831, 2.37, 5.95], ["Mo", 1.078, 3.904, 6.331], ["Mo", 5.534, 3.904, 6.331], ["Mo", 7.715, 5.432, 6.767], ["Mo", 3.259, 5.432, 6.767], ["Mo", 7.704, 8.582, 6.801], ["Mo", 3.248, 8.582, 6.801], ["Mo", 0.996, 7.064, 7.021], ["Mo", 5.452, 7.064, 7.021], ["Mo", 9.891, 10.197, 7.051], ["Mo", 5.435, 10.197, 7.051], ["Mo", 7.73, 11.746, 7.197], ["Mo", 3.274, 11.746, 7.197], ["Mo", 10.114, 13.284, 7.285], ["Mo", 5.659, 13.284, 7.285], ["Mo", 3.569, 14.84, 7.575], ["Mo", 8.025, 14.84, 7.575], ["Mo", 3.556, 0.372, 7.636], ["Mo", 8.012, 0.371, 7.636], ["Mo", 5.63, 1.808, 8.034], ["Mo", 1.174, 1.808, 8.034], ["Mo", 3.269, 3.096, 8.607], ["Mo", 7.724, 3.096, 8.607], ["C", 3.103, 5.085, 8.881], ["C", 7.559, 5.085, 8.881], ["Mo", 3.026, 9.804, 8.948], ["Mo", 7.482, 9.804, 8.948], ["Mo", 5.328, 4.993, 9.116], ["Mo", 0.873, 4.993, 9.116], ["C", 9.76, 7.108, 9.227], ["C", 5.304, 7.108, 9.227], ["C", 9.389, 13.899, 9.25], ["C", 4.933, 13.899, 9.25], ["Mo", 3.061, 7.063, 9.389], ["Mo", 7.517, 7.063, 9.389], ["Mo", 5.166, 11.717, 9.391], ["Mo", 9.622, 11.717, 9.391], ["C", 4.964, 0.211, 9.504], ["C", 0.508, 0.211, 9.504], ["Mo", 7.163, 13.857, 9.786], ["Mo", 2.707, 13.857, 9.786], ["Mo", 7.152, 0.052, 10.068], ["Mo", 2.696, 0.052, 10.068], ["Mo", 5.212, 9.028, 10.22], ["Mo", 9.667, 9.028, 10.22], ["Mo", 0.617, 2.233, 10.554], ["Mo", 5.073, 2.233, 10.554], ["Mo", 7.321, 11.329, 10.934], ["Mo", 2.865, 11.329, 10.934], ["Mo", 7.413, 4.5, 10.981], ["Mo", 2.958, 4.5, 10.981], ["Mo", 9.643, 6.623, 11.401], ["Mo", 5.188, 6.623, 11.401], ["Mo", 5.01, 13.497, 11.406], ["Mo", 9.466, 13.497, 11.406], ["Mo", 7.231, 15.702, 11.749], ["Mo", 2.775, 15.702, 11.749], ["Mo", 2.936, 8.792, 11.866], ["Mo", 7.392, 8.792, 11.866], ["Mo", 2.84, 2.012, 12.052], ["Mo", 7.295, 2.012, 12.052], ["Mo", 5.112, 10.975, 12.415], ["Mo", 9.568, 10.975, 12.415], ["Mo", 5.129, 4.19, 12.466], ["Mo", 0.674, 4.19, 12.466], ["Mo", 2.848, 13.185, 12.871], ["Mo", 7.304, 13.185, 12.871], ["Mo", 7.366, 6.358, 12.918], ["Mo", 2.91, 6.358, 12.918], ["Mo", 9.52, 15.421, 13.231], ["Mo", 5.064, 15.421, 13.231], ["Mo", 9.582, 8.52, 13.403], ["Mo", 5.126, 8.52, 13.403], ["Mo", 0.634, 1.714, 13.626], ["Mo", 5.09, 1.714, 13.626], ["Mo", 7.331, 10.68, 13.929], ["Mo", 2.875, 10.68, 13.929], ["Mo", 7.335, 3.882, 14.049], ["Mo", 2.879, 3.882, 14.049], ["Mo", 5.089, 12.871, 14.381], ["Mo", 9.544, 12.871, 14.381], ["Mo", 5.112, 6.046, 14.514], ["Mo", 9.568, 6.046, 14.514], ["Mo", 7.31, 15.086, 14.767], ["Mo", 2.854, 15.086, 14.767], ["Mo", 2.88, 8.202, 15.002], ["Mo", 7.336, 8.202, 15.002], ["Mo", 2.861, 1.39, 15.134], ["Mo", 7.317, 1.39, 15.134], ["Mo", 5.103, 10.368, 15.48], ["Mo", 9.559, 10.368, 15.48]], "upper_crystal": {"fills_the_heights_above_A": 15.53, "vectors_A": [[-4.4558, 0.0, 0.0], [2.228, -15.9106, 0.0], [0.0, -6.8634, 0.2206]], "atoms_A": [["Mo", 9.554, 3.54, 15.64]]}}, "notes_on_the_results": {"doubts": ["Fewer than two of the independent searches ended on a form that r²SCAN puts within 0.03 J/m² of this one, so a lower one may well exist."]}, "run_times": ["search for the boundary's low forms, on the learned potentials NEP89, PET-MAD-XS and PET-MAD, 3 runs: 4,476 to 4,535 s each on 32 vCPUs (AMD EPYC, Intel Xeon).", "anneals by molecular dynamics, and relaxations with a learned potential, and not DFT (290 atoms): 428 s on one shared H100.", "r²SCAN relaxation of a form of the boundary, in our DFT code, 9 runs (290 atoms): 22 to 27 s each on one H100.", "r²SCAN single points of the grains' perfect crystals, in our DFT code (1 atoms): 9 s on one H200.", "r²SCAN relaxation of the clean boundary, in our DFT code (274 atoms): 12 s on one H200.", "relaxations of the guest in the perfect crystal's holes, on the learned potential PET-MAD (145 atoms): 44 s on 32 vCPUs (AMD EPYC).", "r²SCAN relaxation of the guest in the perfect crystal, in our DFT code, 2 runs (144 to 145 atoms): 14 to 24 s each on one H200.", "r²SCAN single point of the perfect supercell, in our DFT code, 2 runs (144 atoms): 8 to 79 s each on one H200.", "r²SCAN single point of the guest in the perfect crystal, in our DFT code (145 atoms): 89 s on one H200.", "PBEsol relaxation of the bulk, in our DFT code (1 atoms): 7 s on 16 vCPUs (AMD EPYC).", "PBEsol single point of the guest in the perfect crystal, in our DFT code (145 atoms): 55 s on one H200.", "PBEsol single point of the perfect supercell, in our DFT code (144 atoms): 38 s on one H200.", "RPBE relaxation of the bulk, in our DFT code (1 atoms): 9 s on 16 vCPUs (AMD EPYC).", "RPBE single point of the guest in the perfect crystal, in our DFT code (145 atoms): 60 s on one H100.", "RPBE single point of the perfect supercell, in our DFT code (144 atoms): 38 s on one H200.", "r²SCAN single point of the bicrystal with its guests, in our DFT code (290 atoms): 168 s on one H100.", "r²SCAN single points of the grains' perfect crystals, in our DFT code (1 atoms): 15 s on one H100.", "PBEsol single point of the bicrystal with its guests, in our DFT code (290 atoms): 97 s on one H100.", "PBEsol single points of the grains' perfect crystals, in our DFT code (1 atoms): 26 s on one H200.", "RPBE single point of the bicrystal with its guests, in our DFT code (290 atoms): 88 s on one H100.", "RPBE single points of the grains' perfect crystals, in our DFT code (1 atoms): 10 s on one H200.", "r²SCAN single point of the bicrystal, in our DFT code (274 atoms): 152 s on one H200.", "PBEsol single point of the bicrystal, in our DFT code (274 atoms): 77 s on one H200.", "RPBE single point of the bicrystal, in our DFT code (274 atoms): 82 s on one H200.", "r²SCAN transmission in our DFT code (418 atoms): 929 s on one H100.", "PBEsol transmission in our DFT code (418 atoms): 796 s on one H100.", "LAK transmission in our DFT code (418 atoms): 1,004 s on one H100.", "r²SCAN transmission in our DFT code (410 atoms): 498 s on one H200.", "PBEsol transmission in our DFT code (410 atoms): 430 s on one H200.", "LAK transmission in our DFT code (410 atoms): 513 s on one H200.", "r²SCAN relaxation of the boundary with its guests taken out again, in our DFT code (274 atoms): 974 s on 32 vCPUs (AMD EPYC 9755)."]}